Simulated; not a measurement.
{"formula": "CrFe8", "space_group": "I4/mmm", "property": "magnetic moments under pressure", "method": {"name": "r²SCAN, from cells of slightly less and more volume with the shape and atoms relaxed, at 0 K", "program": "dft", "known_error": "In our tests of r²SCAN on three strongly magnetic metals, the net moment's fall with pressure was within 12% of the measured one in two of them, but three times too small in YFe₂, and in 29 crystals whose d ln m/d ln V was 1 or more, another meta-GGA found no magnetic order in half, and typically differed by a factor of two in the rest."}, "notes": ["The remaining notes are on the crystal's structure and ground state.", "r²SCAN puts the magnetic metals Cr, Fe and Co too low in energy beside many of their compounds, so one that has been made can seem unstable, most of all where that element is among its competing phases.", "r²SCAN can give a metal moments that are too large, or that the real one lacks, and can choose the wrong order."], "values": {"log_moment_slope_with_log_volume": 0.8, "hydrostatic_bulk_modulus_GPa": 163}, "structure": {"cell": {"a": 8.553, "c": 2.891}, "sites": [["Cr", "2a", 0, 0, 0], ["Fe", "8h", 0.3317, 0.3317, 0], ["Fe", "8i", 0.3338, 0, 0]], "relaxed_in": "r²SCAN", "starting_structure": "a calculated one from the Alexandria database"}, "ground_state": {"method": "r²SCAN", "program": "dft", "energy_above_hull_meV_per_atom": 20, "magnetic_order": "ferrimagnetic"}, "notes_on_the_results": {"notes": ["With 2% less and more volume (steps of 0.02 in ln V), and the shape and atoms relaxed, in the same magnetic order, the pressure changes by +3.41 and −3.12 GPa, which is a bulk modulus of 163 GPa. Each 1% of volume changes a by 0.33% and c by 0.35%.", "The integral of the spin density's size, which is 2.84 μB per atom, changes by −1.64% when squeezed and by +1.57% when stretched, so d ln m/d ln V is 0.80. The net moment changes by −0.135 and +0.122 μB per formula unit."]}, "run_times": {"this_property": ["r²SCAN relaxation in a fixed cell, 7 runs (9 atoms, 768 k-points, spin-polarised): from 11 s (2 steps) to 35 s (3 steps) on 16 vCPUs, summing to 2.7 min."]}}